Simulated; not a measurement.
{"material": "amorphous As₂₄Sb₂₄Te₂₉Se₂₃", "nominal_atomic_percent": {"As": 24.0, "Sb": 24.0, "Se": 23.0, "Te": 29.0}, "how_its_cells_were_made": "A learned potential (a NEP) cooled 6 melts of about 100 atoms (starting temperature 1200 K) at 0.7 K/ps, under 0.3 GPa, and another, PET-MAD, annealed them. VASP, in r²SCAN+rVV10 without spin, then relaxed each glass's atoms and volume at 0 K. The melts were cooled under a load, which was chosen to bring six trial glasses near their measured densities. So fast a quench leaves more disorder than a real glass has, and the composition may really crystallise or unmix.", "cell": "Number 3 of 6. One cell's values scatter about the glass's.", "atoms_in_the_cell": {"As": 24, "Sb": 24, "Se": 23, "Te": 29}, "structure": {"method": "A learned potential's quench, last relaxed in r²SCAN+rVV10 by our DFT code.", "cubic_cell_side_angstrom": 14.65, "positions_angstrom": {"As": [[0.14, 9.53, 1.16], [2.89, 14.36, 2.39], [3.74, 8.73, 1.78], [9.89, 3.22, 9.45], [4.67, 1.29, 1.68], [8.0, 10.95, 2.02], [2.86, 4.74, 6.59], [7.69, 3.62, 3.43], [3.85, 6.88, 5.56], [1.28, 12.93, 5.16], [10.62, 8.66, 0.26], [13.86, 7.15, 3.98], [3.85, 3.45, 2.63], [4.87, 10.45, 0.35], [1.06, 5.48, 8.07], [7.02, 9.15, 0.66], [5.46, 4.29, 4.3], [5.26, 2.2, 5.66], [10.32, 2.7, 0.79], [7.43, 1.48, 4.69], [6.4, 3.0, 7.72], [10.29, 10.09, 2.29], [5.62, 11.07, 11.56], [10.18, 0.65, 14.09]], "Sb": [[2.5, 7.0, 13.96], [2.47, 3.33, 13.49], [9.53, 7.83, 3.58], [6.77, 10.36, 4.35], [5.03, 7.2, 9.55], [12.84, 2.95, 11.68], [0.95, 14.08, 10.32], [4.2, 14.12, 13.45], [9.08, 6.27, 11.85], [2.62, 12.46, 7.51], [2.78, 10.49, 3.56], [13.56, 6.25, 6.52], [13.27, 1.52, 2.97], [11.08, 3.32, 5.74], [13.6, 14.53, 13.69], [11.33, 10.88, 6.1], [7.26, 3.67, 14.49], [1.53, 5.95, 3.28], [5.8, 0.56, 9.0], [7.75, 1.14, 12.95], [11.15, 8.5, 8.9], [13.79, 11.08, 12.21], [14.01, 6.86, 11.2], [7.91, 12.07, 7.76]], "Se": [[0.86, 12.81, 13.3], [1.61, 11.48, 1.41], [12.95, 10.59, 0.07], [10.95, 11.13, 8.69], [9.74, 8.81, 6.06], [4.58, 4.67, 0.7], [2.74, 5.47, 11.91], [4.1, 12.88, 11.12], [4.27, 9.5, 12.83], [10.71, 1.57, 3.89], [6.69, 13.65, 14.05], [11.95, 12.96, 12.23], [9.79, 3.61, 13.24], [9.58, 1.98, 7.43], [2.47, 0.3, 4.68], [12.72, 2.93, 0.75], [6.69, 0.4, 2.68], [4.93, 11.96, 3.39], [12.95, 5.3, 12.95], [2.36, 0.29, 8.27], [12.04, 8.56, 11.39], [0.82, 8.51, 12.63], [13.49, 8.63, 7.71]], "Te": [[12.34, 4.19, 9.17], [13.48, 13.83, 5.59], [0.49, 11.47, 9.09], [12.8, 0.08, 9.58], [8.34, 14.06, 9.74], [13.89, 9.75, 3.68], [6.02, 7.28, 6.92], [4.47, 1.87, 12.03], [4.22, 4.16, 8.77], [9.07, 6.52, 0.76], [8.29, 8.93, 11.13], [13.54, 1.42, 7.26], [9.34, 12.81, 5.42], [0.5, 5.48, 0.71], [5.89, 7.89, 2.98], [2.16, 7.72, 9.0], [5.75, 13.65, 6.64], [8.83, 5.07, 5.29], [2.38, 8.9, 6.47], [8.62, 5.54, 9.09], [6.43, 5.44, 12.49], [11.63, 6.35, 2.31], [1.18, 1.2, 1.03], [0.11, 3.91, 4.57], [12.78, 13.55, 1.67], [10.04, 13.4, 1.26], [8.99, 10.33, 13.44], [5.11, 10.1, 9.19], [0.9, 2.51, 11.12]]}}, "density": {"method": "The volume that VASP's r²SCAN+rVV10 gave after the learned potential's quench.", "known_error": "It was about 4% under the measured density in 32 chalcogenide glasses and films.", "g_per_cm3": 5.41}, "thermal_conductivity": {"method": "Calculated by the harmonic theory of Allen and Feldman, in r²SCAN+rVV10 without spin, by our plane-wave PAW DFT code. That relaxed the cell's atoms again at its volume, to 0.003 eV/Å, and found its force constants by perturbation theory, at 300 eV and Γ. They were interpolated to 4×4×4 wavevectors, with the long-ranged forces of the Born charges. A mode's diffusivity sums its couplings to the others by the heat flux, and we gave that sum's delta function a Gaussian's standard deviation of 0.32 meV, which is four spacings of the lower half of the modes. The modes have Bose–Einstein statistics, and the structure is frozen at every temperature. Anharmonicity, the long free paths of sound waves, any electrons' heat and a film's interfaces are left out.", "known_error": "It usually reads low, and it failed its check on changes. For about 35 chalcogenide glasses and films at room temperature, it gave a median of about 0.75 of the measured value, and 0.6 to 1.15 for eight in ten. Most bulk selenides read about 0.7, as did Ge₂Sb₂Te₅, the best-measured film, while one laboratory's films and two Te-rich glasses mostly read high. It followed the changes among bulk Ge–Ga–Se glasses, but among like tellurides it did worse than assuming none. Other temperatures are unchecked, and many such glasses soften or crystallise below 600 K.", "cautions": ["Some of these results are doubtful; see the notes after them."], "at_300_k_w_per_m_k": 0.15, "along_x_y_and_z_at_300_k_w_per_m_k": [0.151, 0.132, 0.167], "by_temperature_w_per_m_k": {"100 K": 0.139, "150 K": 0.145, "200 K": 0.148, "250 K": 0.149, "300 K": 0.15, "400 K": 0.151, "500 K": 0.151, "600 K": 0.151}, "notes_on_the_results": {"cautions": ["In this cell, some interpolated modes away from Γ are imaginary, and are left out."]}}, "dielectric_response": {"method": "Perturbation theory in r²SCAN+rVV10 by our DFT code, on one shifted k-point, with the ions' part from the harmonic modes at Γ. One soft mode can dominate that part in a cell.", "known_error": "These weren't checked against measurements, and defect levels in a quenched cell's gap can inflate them. In 99 chalcogenide cells the electronic constant was a median 6% above that of a method in VASP, and the static one 9%. In this cell, the program warned that the k-points may be too few for this response.", "electronic_dielectric_constant": 15.0, "static_dielectric_constant": 29.4, "mean_born_charges_e": {"As": 0.63, "Sb": 3.0, "Se": -2.21, "Te": -1.25}}, "run_times": ["r²SCAN+rVV10 relaxation, perturbation theory with a field and Allen–Feldman sums in our DFT code (100 atoms): 1,139 s on 16 vCPUs (AMD EPYC)."]}